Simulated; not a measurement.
{"formula": "YPt3Si2", "space_group": "C2/m", "property": "plasma frequency and Fermi velocity", "method": {"name": "r²SCAN", "program": "The DFT code and BoltzTraP2 26.3.1", "known_error": "In our tests on 28 metals, its plasma frequencies missed the measured ones by 13% in the median and were mostly too high, most of all in the magnets Fe and FeSn, at 1.7 and 2.6 times the measured."}, "notes": ["BoltzTraP2 interpolated the bands from 4106 irreducible k-points. The sums over the Fermi surface are at 300 K, without spin–orbit coupling. The plasma frequency is Drude's, unscreened. All electrons are taken to have one mean free path λ, which isn't calculated. Correlations that make electrons heavier are left out."], "values": {"plasma_frequency_eV": 2.72, "rms_fermi_velocity_1e5_m_per_s": 3.13, "resistivity_times_mean_free_path_1e-16_ohm_m2": 23.6, "lowest_plasma_frequency_eV": 1.98, "highest_plasma_frequency_eV": 3.1, "resistivity_times_mean_free_path_along_best_axis_1e-16_ohm_m2": 19.1, "resistivity_times_mean_free_path_along_worst_axis_1e-16_ohm_m2": 37.4}, "structure": {"cell": {"a": 16.132, "b": 3.957, "c": 9.886, "beta": 107.43}, "sites": [["Y", "2a", 0, 0, 0], ["Y", "4i", 0.1529, 0, 0.6906], ["Pt", "2d", 0, 0.5, 0.5], ["Pt", "4i", 0.0393, 0, 0.3266], ["Pt", "4i", 0.225, 0, 0.3883], ["Pt", "4i", 0.3258, 0, 0.0487], ["Pt", "4i", 0.3788, 0, 0.8066], ["Si", "4i", 0.201, 0, 0.1327], ["Si", "4i", 0.3626, 0, 0.553], ["Si", "4i", 0.4629, 0, 0.2235]], "relaxed_in": "r²SCAN", "starting_structure": "a calculated one from the Alexandria database"}, "ground_state": {"method": "r²SCAN", "program": "dft", "energy_above_hull_meV_per_atom": 5, "magnetic_order": "none"}, "notes_on_the_results": {"notes": ["The plasma frequency is 3.10 eV along b, 2.93 at 3° from the normal to the bc plane and 1.98 at 3° from c, with a root mean square of 2.72. On their own k-mesh, these sums have 0.48 states per eV and atom at the Fermi level.", "The resistivity times λ is 19.1 × 10⁻¹⁶ Ω m² along b, 20.9 at 3° from the normal to the bc plane and 37.4 at 3° from c, with a harmonic mean of 23.6."]}, "run_times": {"this_property": ["r²SCAN single point with band energies, 14 runs (18 atoms, 180 k-points): from 20 s (bands at 82 k-points) to 62 s (bands at 821 k-points) on 16 vCPUs (AMD EPYC), summing to 12 min.", "BoltzTraP2, band interpolation and Boltzmann transport, 4 runs (18 atoms, 7 bands): from 2 s (82 irreducible k-points) to 13 s (1,700 irreducible k-points) on 4 vCPUs (AMD EPYC), summing to 22 s.", "BoltzTraP2, band interpolation and Boltzmann transport (18 atoms, 7 bands, 4,106 irreducible k-points): 2.2 min on 32 vCPUs (AMD EPYC).", "Together these used 4.3 vCPU-hours."]}}